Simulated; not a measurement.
{"series": "A molecule breaks one of a surface atom's bonds (the proton's relay: none; the surface: β-Si₃N₄(0001) with 6.0 Cl and 6.0 NH per nm²; the site: 1; the bond: to *N (a back bond); the atom's end groups: Cl; the atom's bonds to the solid: 3)", "what_changes": "the etchant", "about": "These values are gathered from the members' own records, and the series may have further members that aren't given here. A pair of members is compared in the methods that have both. The methods disagree on it if two put it in opposite orders, each by more than any stated margin, and it's otherwise too close to tell if one is within that margin. Signs are counted likewise. A percentage is null where the mean size is within the margin. Agreement between methods doesn't show that they're right.", "quantities": [{"quantity": "the barrier from the lowest earlier minimum on the surface to the saddle, in eV", "methods_and_checks": ["Plane-wave PAW DFT on slabs in VASP 6.6.1, with no zero-point terms. A learned potential proposed the structures, r²SCAN+rVV10 converged them, and any other method is a single point on those. Where 17 saddles from the same search were set against experiments, mostly for small molecules on silicon and metals, r²SCAN+rVV10's energy from the gas was off by 0.38 eV on average (70% of their mean size), and too low in 16. Against seven measured activation energies of eliminations from silanes, halodisilanes and germanes in the gas, r²SCAN+rVV10 with zero-point terms was off by 0.18 eV on average (8%), and missed our mark on the changes between like reactions (0.28 eV off, or about 100% of their mean size). On those molecules ωB97M-V (7%) and CCSD(T) (5%) met our marks. The highest step of one atom's removal didn't predict the measured activation energies of eight whole etches of Si and SiO₂, and missed our mark. Three of those, all by halogens or their atoms, had a stage for which no path to a stable product was found, and the other five were off by 0.8 eV on average (about 80%). These checks, and any counts of repeated searches, are from calculations in our DFT code, another code. The quickest 26 of 28 steps that were searched afresh in both codes had the same sort of outcome, though in one a search found only a part of the path. Their r²SCAN+rVV10 barriers and other energies differed by a mean 0.018 eV (under 2%), and by at most 0.05 eV but for two reaction energies (0.13 and 0.28 eV), whose searches probably found different products. The other 2 weren't compared. RPBE has no dispersion term, so can put a state that dispersion binds, as it does a large adsorbed molecule, far too high. The methods' agreement is therefore also counted without it. A value “on a cluster” is a hybrid's on the slab, corrected to the named method on a cluster that is cut from it, and so isn't independent of that hybrid's."], "members": [{"member": "HCl", "note": "Only a later part of the step has a saddle."}, {"member": "HF", "note": "Its own record lists a doubt.", "r²SCAN+rVV10": 1.64, "CCSD(T) on a cluster": 1.95, "HSE06-D3(BJ)": 1.84, "rev-vdW-DF2": 1.55, "RPBE": 2.12, "ωB97M-V on a cluster": 1.83}, {"member": "H₂O", "note": "Its own record lists a doubt.", "r²SCAN+rVV10": 2.28, "CCSD(T) on a cluster": 2.52, "HSE06-D3(BJ)": 2.4, "rev-vdW-DF2": 2.15, "RPBE": 2.8, "ωB97M-V on a cluster": 2.47}], "agreement": {"margin": 0.03, "all methods but CCSD(T) on a cluster and RPBE and ωB97M-V on a cluster": {"on_each_member's_sign": {"agree": 2, "disagree": 0}, "on_each_pair's_order": {"agree": 1, "disagree": 0}}, "all methods": {"on_each_member's_sign": {"agree": 2, "disagree": 0}, "on_each_pair's_order": {"agree": 1, "disagree": 0}}, "HSE06-D3(BJ) against r²SCAN+rVV10": {"on_each_member's_sign": {"agree": 2, "disagree": 0}, "on_each_pair's_order": {"agree": 1, "disagree": 0}, "mean_difference": 0.16, "mean_absolute_difference_as_percent_of_the_mean_size": 8.2, "mean_absolute_difference_in_changes_between_members_as_percent_of_their_mean_size": 12.5}, "rev-vdW-DF2 against r²SCAN+rVV10": {"on_each_member's_sign": {"agree": 2, "disagree": 0}, "on_each_pair's_order": {"agree": 1, "disagree": 0}, "mean_difference": -0.11, "mean_absolute_difference_as_percent_of_the_mean_size": 5.6, "mean_absolute_difference_in_changes_between_members_as_percent_of_their_mean_size": 6.3}, "CCSD(T) on a cluster against r²SCAN+rVV10": {"on_each_member's_sign": {"agree": 2, "disagree": 0}, "on_each_pair's_order": {"agree": 1, "disagree": 0}, "mean_difference": 0.275, "mean_absolute_difference_as_percent_of_the_mean_size": 14.0, "mean_absolute_difference_in_changes_between_members_as_percent_of_their_mean_size": 10.9}, "RPBE against r²SCAN+rVV10": {"on_each_member's_sign": {"agree": 2, "disagree": 0}, "on_each_pair's_order": {"agree": 1, "disagree": 0}, "mean_difference": 0.5, "mean_absolute_difference_as_percent_of_the_mean_size": 25.5, "mean_absolute_difference_in_changes_between_members_as_percent_of_their_mean_size": 6.2}, "ωB97M-V on a cluster against r²SCAN+rVV10": {"on_each_member's_sign": {"agree": 2, "disagree": 0}, "on_each_pair's_order": {"agree": 1, "disagree": 0}, "mean_difference": 0.19, "mean_absolute_difference_as_percent_of_the_mean_size": 9.7, "mean_absolute_difference_in_changes_between_members_as_percent_of_their_mean_size": 0.0}}}, {"quantity": "the largest rise on the whole way from the reactants to the products, any desorption included, in eV", "methods_and_checks": ["Plane-wave PAW DFT on slabs in VASP 6.6.1, with no zero-point terms. A learned potential proposed the structures, r²SCAN+rVV10 converged them, and any other method is a single point on those. Where 17 saddles from the same search were set against experiments, mostly for small molecules on silicon and metals, r²SCAN+rVV10's energy from the gas was off by 0.38 eV on average (70% of their mean size), and too low in 16. Against seven measured activation energies of eliminations from silanes, halodisilanes and germanes in the gas, r²SCAN+rVV10 with zero-point terms was off by 0.18 eV on average (8%), and missed our mark on the changes between like reactions (0.28 eV off, or about 100% of their mean size). On those molecules ωB97M-V (7%) and CCSD(T) (5%) met our marks. The highest step of one atom's removal didn't predict the measured activation energies of eight whole etches of Si and SiO₂, and missed our mark. Three of those, all by halogens or their atoms, had a stage for which no path to a stable product was found, and the other five were off by 0.8 eV on average (about 80%). These checks, and any counts of repeated searches, are from calculations in our DFT code, another code. The quickest 26 of 28 steps that were searched afresh in both codes had the same sort of outcome, though in one a search found only a part of the path. Their r²SCAN+rVV10 barriers and other energies differed by a mean 0.018 eV (under 2%), and by at most 0.05 eV but for two reaction energies (0.13 and 0.28 eV), whose searches probably found different products. The other 2 weren't compared. RPBE has no dispersion term, so can put a state that dispersion binds, as it does a large adsorbed molecule, far too high. The methods' agreement is therefore also counted without it. A value “on a cluster” is a hybrid's on the slab, corrected to the named method on a cluster that is cut from it, and so isn't independent of that hybrid's."], "members": [{"member": "HCl", "note": "Only a later part of the step has a saddle."}, {"member": "HF", "note": "Its own record lists a doubt.", "r²SCAN+rVV10": 1.64, "CCSD(T) on a cluster": 1.95, "HSE06-D3(BJ)": 1.84, "rev-vdW-DF2": 1.55, "RPBE": 2.12, "ωB97M-V on a cluster": 1.83}, {"member": "H₂O", "note": "Its own record lists a doubt.", "r²SCAN+rVV10": 2.28, "CCSD(T) on a cluster": 2.52, "HSE06-D3(BJ)": 2.4, "rev-vdW-DF2": 2.15, "RPBE": 2.8, "ωB97M-V on a cluster": 2.47}], "agreement": {"margin": 0.03, "all methods but CCSD(T) on a cluster and RPBE and ωB97M-V on a cluster": {"on_each_member's_sign": {"agree": 2, "disagree": 0}, "on_each_pair's_order": {"agree": 1, "disagree": 0}}, "all methods": {"on_each_member's_sign": {"agree": 2, "disagree": 0}, "on_each_pair's_order": {"agree": 1, "disagree": 0}}, "HSE06-D3(BJ) against r²SCAN+rVV10": {"on_each_member's_sign": {"agree": 2, "disagree": 0}, "on_each_pair's_order": {"agree": 1, "disagree": 0}, "mean_difference": 0.16, "mean_absolute_difference_as_percent_of_the_mean_size": 8.2, "mean_absolute_difference_in_changes_between_members_as_percent_of_their_mean_size": 12.5}, "rev-vdW-DF2 against r²SCAN+rVV10": {"on_each_member's_sign": {"agree": 2, "disagree": 0}, "on_each_pair's_order": {"agree": 1, "disagree": 0}, "mean_difference": -0.11, "mean_absolute_difference_as_percent_of_the_mean_size": 5.6, "mean_absolute_difference_in_changes_between_members_as_percent_of_their_mean_size": 6.3}, "CCSD(T) on a cluster against r²SCAN+rVV10": {"on_each_member's_sign": {"agree": 2, "disagree": 0}, "on_each_pair's_order": {"agree": 1, "disagree": 0}, "mean_difference": 0.275, "mean_absolute_difference_as_percent_of_the_mean_size": 14.0, "mean_absolute_difference_in_changes_between_members_as_percent_of_their_mean_size": 10.9}, "RPBE against r²SCAN+rVV10": {"on_each_member's_sign": {"agree": 2, "disagree": 0}, "on_each_pair's_order": {"agree": 1, "disagree": 0}, "mean_difference": 0.5, "mean_absolute_difference_as_percent_of_the_mean_size": 25.5, "mean_absolute_difference_in_changes_between_members_as_percent_of_their_mean_size": 6.2}, "ωB97M-V on a cluster against r²SCAN+rVV10": {"on_each_member's_sign": {"agree": 2, "disagree": 0}, "on_each_pair's_order": {"agree": 1, "disagree": 0}, "mean_difference": 0.19, "mean_absolute_difference_as_percent_of_the_mean_size": 9.7, "mean_absolute_difference_in_changes_between_members_as_percent_of_their_mean_size": 0.0}}}, {"quantity": "the saddle's energy from the gas, in eV", "methods_and_checks": ["Plane-wave PAW DFT on slabs in VASP 6.6.1, with no zero-point terms. A learned potential proposed the structures, r²SCAN+rVV10 converged them, and any other method is a single point on those. Where 17 saddles from the same search were set against experiments, mostly for small molecules on silicon and metals, r²SCAN+rVV10's energy from the gas was off by 0.38 eV on average (70% of their mean size), and too low in 16. Against seven measured activation energies of eliminations from silanes, halodisilanes and germanes in the gas, r²SCAN+rVV10 with zero-point terms was off by 0.18 eV on average (8%), and missed our mark on the changes between like reactions (0.28 eV off, or about 100% of their mean size). On those molecules ωB97M-V (7%) and CCSD(T) (5%) met our marks. The highest step of one atom's removal didn't predict the measured activation energies of eight whole etches of Si and SiO₂, and missed our mark. Three of those, all by halogens or their atoms, had a stage for which no path to a stable product was found, and the other five were off by 0.8 eV on average (about 80%). These checks, and any counts of repeated searches, are from calculations in our DFT code, another code. The quickest 26 of 28 steps that were searched afresh in both codes had the same sort of outcome, though in one a search found only a part of the path. Their r²SCAN+rVV10 barriers and other energies differed by a mean 0.018 eV (under 2%), and by at most 0.05 eV but for two reaction energies (0.13 and 0.28 eV), whose searches probably found different products. The other 2 weren't compared. RPBE has no dispersion term, so can put a state that dispersion binds, as it does a large adsorbed molecule, far too high. The methods' agreement is therefore also counted without it. A value “on a cluster” is a hybrid's on the slab, corrected to the named method on a cluster that is cut from it, and so isn't independent of that hybrid's."], "members": [{"member": "HCl", "note": "Only a later part of the step has a saddle."}, {"member": "HF", "note": "Its own record lists a doubt.", "r²SCAN+rVV10": 1.47, "CCSD(T) on a cluster": 1.81, "HSE06-D3(BJ)": 1.68, "rev-vdW-DF2": 1.4, "RPBE": 2.1, "ωB97M-V on a cluster": 1.67}, {"member": "H₂O", "note": "Its own record lists a doubt.", "r²SCAN+rVV10": 2.11, "CCSD(T) on a cluster": 2.38, "HSE06-D3(BJ)": 2.24, "rev-vdW-DF2": 2.0, "RPBE": 2.83, "ωB97M-V on a cluster": 2.32}], "agreement": {"margin": 0.03, "all methods but CCSD(T) on a cluster and RPBE and ωB97M-V on a cluster": {"on_each_member's_sign": {"agree": 2, "disagree": 0}, "on_each_pair's_order": {"agree": 1, "disagree": 0}}, "all methods": {"on_each_member's_sign": {"agree": 2, "disagree": 0}, "on_each_pair's_order": {"agree": 1, "disagree": 0}}, "HSE06-D3(BJ) against r²SCAN+rVV10": {"on_each_member's_sign": {"agree": 2, "disagree": 0}, "on_each_pair's_order": {"agree": 1, "disagree": 0}, "mean_difference": 0.17, "mean_absolute_difference_as_percent_of_the_mean_size": 9.5, "mean_absolute_difference_in_changes_between_members_as_percent_of_their_mean_size": 12.5}, "rev-vdW-DF2 against r²SCAN+rVV10": {"on_each_member's_sign": {"agree": 2, "disagree": 0}, "on_each_pair's_order": {"agree": 1, "disagree": 0}, "mean_difference": -0.09, "mean_absolute_difference_as_percent_of_the_mean_size": 5.0, "mean_absolute_difference_in_changes_between_members_as_percent_of_their_mean_size": 6.2}, "CCSD(T) on a cluster against r²SCAN+rVV10": {"on_each_member's_sign": {"agree": 2, "disagree": 0}, "on_each_pair's_order": {"agree": 1, "disagree": 0}, "mean_difference": 0.305, "mean_absolute_difference_as_percent_of_the_mean_size": 17.0, "mean_absolute_difference_in_changes_between_members_as_percent_of_their_mean_size": 10.9}, "RPBE against r²SCAN+rVV10": {"on_each_member's_sign": {"agree": 2, "disagree": 0}, "on_each_pair's_order": {"agree": 1, "disagree": 0}, "mean_difference": 0.675, "mean_absolute_difference_as_percent_of_the_mean_size": 37.7, "mean_absolute_difference_in_changes_between_members_as_percent_of_their_mean_size": 14.1}, "ωB97M-V on a cluster against r²SCAN+rVV10": {"on_each_member's_sign": {"agree": 2, "disagree": 0}, "on_each_pair's_order": {"agree": 1, "disagree": 0}, "mean_difference": 0.205, "mean_absolute_difference_as_percent_of_the_mean_size": 11.5, "mean_absolute_difference_in_changes_between_members_as_percent_of_their_mean_size": 1.6}}}, {"quantity": "the adsorption energy, in eV", "methods_and_checks": ["Plane-wave PAW DFT on slabs in VASP 6.6.1, with no zero-point terms. A learned potential proposed the structures, r²SCAN+rVV10 converged them, and any other method is a single point on those. Where 17 saddles from the same search were set against experiments, mostly for small molecules on silicon and metals, r²SCAN+rVV10's energy from the gas was off by 0.38 eV on average (70% of their mean size), and too low in 16. Against seven measured activation energies of eliminations from silanes, halodisilanes and germanes in the gas, r²SCAN+rVV10 with zero-point terms was off by 0.18 eV on average (8%), and missed our mark on the changes between like reactions (0.28 eV off, or about 100% of their mean size). On those molecules ωB97M-V (7%) and CCSD(T) (5%) met our marks. The highest step of one atom's removal didn't predict the measured activation energies of eight whole etches of Si and SiO₂, and missed our mark. Three of those, all by halogens or their atoms, had a stage for which no path to a stable product was found, and the other five were off by 0.8 eV on average (about 80%). These checks, and any counts of repeated searches, are from calculations in our DFT code, another code. The quickest 26 of 28 steps that were searched afresh in both codes had the same sort of outcome, though in one a search found only a part of the path. Their r²SCAN+rVV10 barriers and other energies differed by a mean 0.018 eV (under 2%), and by at most 0.05 eV but for two reaction energies (0.13 and 0.28 eV), whose searches probably found different products. The other 2 weren't compared. RPBE has no dispersion term, so can put a state that dispersion binds, as it does a large adsorbed molecule, far too high. The methods' agreement is therefore also counted without it. A value “on a cluster” is a hybrid's on the slab, corrected to the named method on a cluster that is cut from it, and so isn't independent of that hybrid's."], "members": [{"member": "HCl", "note": "Its own record lists a doubt. Its path starts with one bond already parted, for which no saddle was located.", "r²SCAN+rVV10": -0.16, "HSE06-D3(BJ)": -0.18, "rev-vdW-DF2": -0.16, "RPBE": 0.03, "ωB97M-V on a cluster": -0.15}, {"member": "HF", "note": "Its own record lists a doubt.", "r²SCAN+rVV10": -0.18, "CCSD(T) on a cluster": -0.14, "HSE06-D3(BJ)": -0.16, "rev-vdW-DF2": -0.16, "RPBE": -0.02, "ωB97M-V on a cluster": -0.15}, {"member": "H₂O", "note": "Its own record lists a doubt.", "r²SCAN+rVV10": -0.17, "CCSD(T) on a cluster": -0.14, "HSE06-D3(BJ)": -0.16, "rev-vdW-DF2": -0.15, "RPBE": 0.03, "ωB97M-V on a cluster": -0.15}], "agreement": {"margin": 0.03, "all methods but RPBE and ωB97M-V on a cluster and CCSD(T) on a cluster": {"on_each_member's_sign": {"agree": 3, "disagree": 0}, "on_each_pair's_order": {"agree": 0, "disagree": 0, "too_close_to_tell": 3}}, "all methods": {"on_each_member's_sign": {"agree": 0, "disagree": 0, "too_close_to_tell": 3}, "on_each_pair's_order": {"agree": 0, "disagree": 0, "too_close_to_tell": 3}}, "HSE06-D3(BJ) against r²SCAN+rVV10": {"on_each_member's_sign": {"agree": 3, "disagree": 0}, "on_each_pair's_order": {"agree": 0, "disagree": 0, "too_close_to_tell": 3}, "mean_difference": 0.00333, "mean_absolute_difference_as_percent_of_the_mean_size": 9.8, "mean_absolute_difference_in_changes_between_members_as_percent_of_their_mean_size": null}, "rev-vdW-DF2 against r²SCAN+rVV10": {"on_each_member's_sign": {"agree": 3, "disagree": 0}, "on_each_pair's_order": {"agree": 0, "disagree": 0, "too_close_to_tell": 3}, "mean_difference": 0.0133, "mean_absolute_difference_as_percent_of_the_mean_size": 7.8, "mean_absolute_difference_in_changes_between_members_as_percent_of_their_mean_size": null}, "RPBE against r²SCAN+rVV10": {"on_each_member's_sign": {"agree": 0, "disagree": 0, "too_close_to_tell": 3}, "on_each_pair's_order": {"agree": 0, "disagree": 0, "too_close_to_tell": 3}, "mean_difference": 0.183, "mean_absolute_difference_as_percent_of_the_mean_size": 107.8, "mean_absolute_difference_in_changes_between_members_as_percent_of_their_mean_size": null}, "ωB97M-V on a cluster against r²SCAN+rVV10": {"on_each_member's_sign": {"agree": 3, "disagree": 0}, "on_each_pair's_order": {"agree": 0, "disagree": 0, "too_close_to_tell": 3}, "mean_difference": 0.02, "mean_absolute_difference_as_percent_of_the_mean_size": 11.8, "mean_absolute_difference_in_changes_between_members_as_percent_of_their_mean_size": null}, "CCSD(T) on a cluster against r²SCAN+rVV10": {"on_each_member's_sign": {"agree": 2, "disagree": 0}, "on_each_pair's_order": {"agree": 0, "disagree": 0, "too_close_to_tell": 1}, "mean_difference": 0.035, "mean_absolute_difference_as_percent_of_the_mean_size": 20.0, "mean_absolute_difference_in_changes_between_members_as_percent_of_their_mean_size": null}}}, {"quantity": "the reaction energy, in eV", "methods_and_checks": ["Plane-wave PAW DFT on slabs in VASP 6.6.1, with no zero-point terms. A learned potential proposed the structures, r²SCAN+rVV10 converged them, and any other method is a single point on those. Where 17 saddles from the same search were set against experiments, mostly for small molecules on silicon and metals, r²SCAN+rVV10's energy from the gas was off by 0.38 eV on average (70% of their mean size), and too low in 16. Against seven measured activation energies of eliminations from silanes, halodisilanes and germanes in the gas, r²SCAN+rVV10 with zero-point terms was off by 0.18 eV on average (8%), and missed our mark on the changes between like reactions (0.28 eV off, or about 100% of their mean size). On those molecules ωB97M-V (7%) and CCSD(T) (5%) met our marks. The highest step of one atom's removal didn't predict the measured activation energies of eight whole etches of Si and SiO₂, and missed our mark. Three of those, all by halogens or their atoms, had a stage for which no path to a stable product was found, and the other five were off by 0.8 eV on average (about 80%). These checks, and any counts of repeated searches, are from calculations in our DFT code, another code. The quickest 26 of 28 steps that were searched afresh in both codes had the same sort of outcome, though in one a search found only a part of the path. Their r²SCAN+rVV10 barriers and other energies differed by a mean 0.018 eV (under 2%), and by at most 0.05 eV but for two reaction energies (0.13 and 0.28 eV), whose searches probably found different products. The other 2 weren't compared. RPBE has no dispersion term, so can put a state that dispersion binds, as it does a large adsorbed molecule, far too high. The methods' agreement is therefore also counted without it. A value “on a cluster” is a hybrid's on the slab, corrected to the named method on a cluster that is cut from it, and so isn't independent of that hybrid's."], "members": [{"member": "HCl", "note": "Its own record lists a doubt. It's to the lowest product found, which is at another bond or site than the path. The path's own is +2.56 eV in r²SCAN+rVV10.", "r²SCAN+rVV10": 0.95, "HSE06-D3(BJ)": 1.01, "rev-vdW-DF2": 0.93, "RPBE": 1.39}, {"member": "HF", "note": "Its own record lists a doubt. It's to the lowest product found. The path's own is -0.00 eV in r²SCAN+rVV10.", "r²SCAN+rVV10": -0.1, "HSE06-D3(BJ)": 0.14, "rev-vdW-DF2": 0.03, "RPBE": 0.28}, {"member": "H₂O", "note": "Its own record lists a doubt. It's to the lowest product found. The path's own is +0.44 eV in r²SCAN+rVV10.", "r²SCAN+rVV10": 0.32, "HSE06-D3(BJ)": 0.5, "rev-vdW-DF2": 0.39, "RPBE": 0.8}], "agreement": {"margin": 0.03, "all methods but RPBE": {"on_each_member's_sign": {"agree": 2, "disagree": 1}, "on_each_pair's_order": {"agree": 3, "disagree": 0}}, "all methods": {"on_each_member's_sign": {"agree": 2, "disagree": 1}, "on_each_pair's_order": {"agree": 3, "disagree": 0}}, "HSE06-D3(BJ) against r²SCAN+rVV10": {"on_each_member's_sign": {"agree": 2, "disagree": 1}, "on_each_pair's_order": {"agree": 3, "disagree": 0}, "mean_difference": 0.16, "mean_absolute_difference_as_percent_of_the_mean_size": 35.0, "mean_absolute_difference_in_changes_between_members_as_percent_of_their_mean_size": 17.1}, "rev-vdW-DF2 against r²SCAN+rVV10": {"on_each_member's_sign": {"agree": 2, "disagree": 0, "too_close_to_tell": 1}, "on_each_pair's_order": {"agree": 3, "disagree": 0}, "mean_difference": 0.06, "mean_absolute_difference_as_percent_of_the_mean_size": 16.1, "mean_absolute_difference_in_changes_between_members_as_percent_of_their_mean_size": 14.3}, "RPBE against r²SCAN+rVV10": {"on_each_member's_sign": {"agree": 2, "disagree": 1}, "on_each_pair's_order": {"agree": 3, "disagree": 0}, "mean_difference": 0.433, "mean_absolute_difference_as_percent_of_the_mean_size": 94.9, "mean_absolute_difference_in_changes_between_members_as_percent_of_their_mean_size": 9.5}}}]}